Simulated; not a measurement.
{"conductor": "TaN (rock salt)", "space_group": "Fm-3m (225)", "shape": "a free-standing wire along [110]", "atoms_in_the_bare_cut's_repeat": "Ta7N7", "nominal_diameter_nm_at_r²SCAN's_lattice": 0.78, "series": ["The wires of TaN (rock salt) along [110]", "Conductors' bare wires of about 0.8 nm in diameter"], "about": "The ballistic conductance counts the channels that are open along the current, with the atoms at rest. It's the most that this perfect periodic structure could pass, with ideal contacts, and isn't a resistivity: a real line conducts far less once it's longer than a mean free path, and roughness can scatter its surface's states most.", "method": "Plane-wave PAW DFT in VASP, in r²SCAN, PBEsol and RPBE, at 450 eV, with the datasets N and Ta_pv, about 11 Å of vacuum and no dipole correction. The structure is r²SCAN's, and in PBEsol and RPBE it's scaled evenly to that method's own bulk volume, without being relaxed again. The self-consistent run, which gives the work function, has a Gaussian smearing of 0.06 eV, and k-points that span 60 Å or more. In its fixed potential we took the bands and their slopes at 66 k-points in r²SCAN, on a mesh that is 4 times as fine near the Fermi level. Our own script then continued each level linearly across its cell of that mesh, found the chemical potential at 300 K, and averaged the number of open channels over the electrons' energies. The bulk's values are calculated likewise, along the same direction. The nominal diameter and cross-section are those of a cylinder that holds the conductor's atoms at the bulk's mean volume for an atom. The excess energy is at 0 K, over as much of the bulk crystal as its atoms make. 1 fΩ m² is 10⁻¹⁵ Ω m², and one quantum is 77.5 µS.", "structure_found_by": "Of the round cuts of about this diameter through the crystal, we took the one that breaks the fewest bonds for its girth and keeps near the formula, by a count of bonds and not by DFT. It keeps r²SCAN's bulk lattice along its axis, in the shortest repeat. PBEsol relaxed all its atoms, both as cut and from a shaken start with no symmetry. The shaken one ended no lower, to within 6 meV, so r²SCAN then relaxed the other. Longer repeats and other packings weren't searched, so it needn't be the lowest form, and a real wire might reconstruct or break up. r²SCAN's relaxation has 0.1 eV of smearing, and k-points that span 80 Å or more. With those it also tried a start with parallel moments and one with mixed signs. The cell is 0.111 eV lower with moments, so it was relaxed again with them, and the other methods start from those. Each method's final run also started from larger moments, whose state is taken, with no further relaxation, if it's over 3 meV lower. r²SCAN was also searched again with its final run's settings, from parallel and mixed moments, and the lowest settled state is taken if it's over 3 meV lower, in that method alone and with no further relaxation. Another magnetic order may be lower still.", "tests": "Our sums gave free electrons' exact conductance within 1% in one, two and three dimensions, but they can miscount at a node or a small gap, usually upwards, unless the mesh there is very fine. Several metals' bulk conductances are within about 1% of those that a second code, our DFT code, gave by another method, and CoSi's and CuAl2's within 3%. A finer mesh moved most tested bulks' by at most about 1%. In six wires, of Cu, Ru, Mo, NiAl, CoSi and NbAs, a cutoff of 600 eV, 5 Å more vacuum or denser k-points in the self-consistent run moved r²SCAN's conductance by at most 1.3%, its excess energy by 0.2% and its work function by 0.09 eV (2%). Two other settings matter more. ", "lab_check": "The conductance hasn't been checked against measurements. The work functions missed our check, on 24 clean faces of ten elements, in films of 1.5 nm or more, against Derry, Kern and Worth's recommended values (as arXiv:1902.07811 quotes them). On average r²SCAN's were 0.28 eV (5.9%) off, PBEsol's 0.20 eV (4.2%) and RPBE's 0.41 eV (8.7%), mostly too low, where our mark was 5%. Their changes between faces were 38 to 43% off, against a mark of 35%, though about 89% had the right sign.", "doubts": ["Some of these results are doubtful; see the notes after them."], "results": {"r²SCAN": {"ballistic_conductance_along": {"[110]": {"in_quanta_of_2e2_over_h": 2.4, "per_area_of_the_cross_section_per_fOhm_m2": 0.388, "the_bulk's_per_fOhm_m2": 1.65, "over_the_bulk's": 0.236, "quanta_with_the_chemical_potential_shifted_by_eV": {"-0.2": 2.48, "-0.1": 2.48, "+0.1": 2.17, "+0.2": 2.45}, "percent_in_the_up_spin": 58, "conductivity_over_the_bulk's_if_all_states_had_one_lifetime": 0.132}}, "density_of_states_at_the_chemical_potential_per_eV_and_atom_of_the_conductor": 0.187, "the_bulk's_density_of_states": 0.388, "work_function_eV": 4.01, "excess_energy_eV_per_atom": 0.669, "excess_energy_per_nominal_surface_J_m2": 1.97, "moments_in_the_atoms'_spheres_muB": {"least": -0.02, "most": 0.41, "sum": 0.86}}, "PBEsol": {"lengths_scaled_by": 0.9947, "ballistic_conductance_along": {"[110]": {"in_quanta_of_2e2_over_h": 3.01, "per_area_of_the_cross_section_per_fOhm_m2": 0.492, "the_bulk's_per_fOhm_m2": 1.67, "over_the_bulk's": 0.295, "quanta_with_the_chemical_potential_shifted_by_eV": {"-0.2": 3.0, "-0.1": 3.0, "+0.1": 3.23, "+0.2": 3.6}, "percent_in_the_up_spin": 50, "conductivity_over_the_bulk's_if_all_states_had_one_lifetime": 0.136}}, "density_of_states_at_the_chemical_potential_per_eV_and_atom_of_the_conductor": 0.23, "the_bulk's_density_of_states": 0.391, "work_function_eV": 4.17, "excess_energy_eV_per_atom": 0.779, "excess_energy_per_nominal_surface_J_m2": 2.31, "moments_in_the_atoms'_spheres_muB": {"least": -0.01, "most": 0.34, "sum": 0.53}}, "RPBE": {"lengths_scaled_by": 1.0086, "ballistic_conductance_along": {"[110]": {"in_quanta_of_2e2_over_h": 3.0, "per_area_of_the_cross_section_per_fOhm_m2": 0.476, "the_bulk's_per_fOhm_m2": 1.62, "over_the_bulk's": 0.295, "quanta_with_the_chemical_potential_shifted_by_eV": {"-0.2": 2.84, "-0.1": 2.99, "+0.1": 3.04, "+0.2": 3.45}, "percent_in_the_up_spin": 50, "conductivity_over_the_bulk's_if_all_states_had_one_lifetime": 0.145}}, "density_of_states_at_the_chemical_potential_per_eV_and_atom_of_the_conductor": 0.218, "the_bulk's_density_of_states": 0.413, "work_function_eV": 3.95, "excess_energy_eV_per_atom": 0.554, "excess_energy_per_nominal_surface_J_m2": 1.6, "moments_in_the_atoms'_spheres_muB": {"least": -0.01, "most": 0.38, "sum": 0.65}}, "PBEsol+SOC": {"no_result": "It's magnetic in PBEsol, and we added spin–orbit coupling only where there are no moments."}}, "agreement_on_the_conductance_per_area": {"[110]": {"range_across_methods_as_percent_of_their_mean": 23, "it_is": "below the bulk's in every method"}}, "inside_the_wire": {"about": "In r²SCAN. The shares of the conductance along [110] weigh each state by its projections on the atoms' spheres, which favour d orbitals.", "a_bond_joins_atoms_of_the_ideal_cut_within_A": 2.64, "percent_of_the_bulk's_bonds_lost": 26, "mean_change_in_a_bond's_length_percent": -2.0, "widest_distance_across_between_nuclei_A": 7.0, "percent_of_atoms_that_lost_a_bond": 79, "percent_of_the_conductance_on_those": 90}, "structure_in_r²SCAN": {"repeat_A": [[3.111, 0.0, 0.0]], "currents'_directions": {"[110]": [1.0, 0.0, 0.0]}, "atoms_A": [["Ta", 0.0, 4.411, 8.255], ["N", 1.555, 5.379, 6.992], ["N", 1.556, 3.563, 9.523], ["N", 0.001, 6.271, 9.509], ["N", 0.0, 2.309, 6.758], ["Ta", 1.554, 7.116, 8.017], ["Ta", 1.557, 5.167, 10.731], ["Ta", 1.555, 3.642, 5.918], ["Ta", 1.556, 2.023, 8.182], ["Ta", 0.0, 6.254, 5.584], ["Ta", 0.001, 2.722, 10.739], ["N", -0.001, 7.915, 7.173], ["N", 0.001, 4.55, 11.803], ["N", -0.001, 4.477, 4.783]], "their_moments_muB": [-0.01, 0.01, 0.01, 0.0, 0.02, -0.01, 0.02, 0.03, 0.01, 0.4, 0.41, 0.0, 0.0, -0.02]}, "notes_on_the_results": {"doubts": ["Ideal rock-salt TaN, our reference, is unstable: the interior of its thicker (100) and (110) films relaxed away from it. Such a distortion may be part of this wire's differences from the bulk.", "It has moments in r²SCAN, unlike the bulk in these runs. r²SCAN tends to overestimate a metal's moments, so they may be too large or spurious."]}, "run_times": ["r²SCAN relaxation of a bulk crystal, in VASP, 2 runs (2 atoms): 19 to 34 s each on 16 vCPUs (AMD EPYC, Intel Xeon).", "r²SCAN bands of a bulk crystal, in VASP (2 atoms): 285 s on 16 vCPUs (Intel Xeon).", "PBEsol relaxation of a bulk crystal, in VASP, 2 runs (2 atoms): 20 to 42 s each on 16 vCPUs (AMD EPYC, Intel Xeon).", "PBEsol bands of a bulk crystal, in VASP (2 atoms): 101 s on 16 vCPUs (Intel Xeon).", "RPBE relaxation of a bulk crystal, in VASP, 2 runs (2 atoms): 15 to 23 s each on 16 vCPUs (AMD EPYC).", "RPBE bands of a bulk crystal, in VASP (2 atoms): 81 s on 16 vCPUs (AMD EPYC).", "PBEsol bands with spin–orbit coupling of a bulk crystal, in VASP (2 atoms): 402 s on 16 vCPUs (Intel Xeon).", "PBEsol relaxation of a wire, in VASP, 2 runs (14 atoms): 212 to 238 s each on 32 vCPUs (AMD EPYC, Intel Xeon).", "r²SCAN relaxation of a wire, in VASP, 2 runs (14 atoms): 412 to 435 s each on 32 vCPUs (AMD EPYC, Intel Xeon).", "r²SCAN single point of a wire, in VASP, 5 runs (14 atoms): 211 to 794 s each on 32 vCPUs (AMD EPYC, Intel Xeon).", "r²SCAN relaxation of a wire, in VASP, which ended unfinished (14 atoms): 978 s on 32 vCPUs (AMD EPYC).", "r²SCAN bands of a wire, in VASP (14 atoms): 1,193 s on 32 vCPUs (AMD EPYC).", "r²SCAN single point of a bulk crystal, in VASP (2 atoms): 107 s on 16 vCPUs (AMD EPYC).", "PBEsol bands of a wire, in VASP (14 atoms): 511 s on 32 vCPUs (AMD EPYC).", "PBEsol single point of a wire, in VASP (14 atoms): 112 s on 32 vCPUs (AMD EPYC).", "PBEsol single point of a bulk crystal, in VASP (2 atoms): 21 s on 16 vCPUs (Intel Xeon).", "RPBE bands of a wire, in VASP (14 atoms): 844 s on 32 vCPUs (Intel Xeon).", "RPBE single point of a wire, in VASP (14 atoms): 113 s on 32 vCPUs (AMD EPYC).", "RPBE single point of a bulk crystal, in VASP (2 atoms): 19 s on 16 vCPUs (AMD EPYC)."]}